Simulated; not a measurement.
{"formula": "YMg6Ag6", "space_group": "Immm", "property": "orbital make-up of the electronic states", "method": {"name": "r²SCAN, with Löwdin's projections of the states", "program": "our DFT code", "known_error": "In our tests on 61 crystals, our DFT code and VASP agreed within 0.05 eV on a centre and 1 point on a share nine times in ten, but another choice of orbitals often changes a share by 10 to 60% of itself, and typically moves a centre by 0.1 eV, or by 0.3 for an early metal's d and 0.7 for a metal's p."}, "notes": ["Our DFT code projects the states on free atoms' orbitals, made orthogonal by Löwdin's method, and our own script averages over energy, so counts and shares are approximate.", "A shell's centre is the mean energy of the middle 80% of its filled states, over all its element's atoms, and its marks are the means around their 10% and 90% points. Its count includes its share of the bonds, so a formally empty shell has one too.", "Energies are from the Fermi level, and states are counted down to −12 eV, or −17 for Y 4d. A shell may have gaps between its marks, so its centre is a mean and needn't be a level. Weight in a distant band can pull a mark far out, and the centre too.", "Densities of states are of both spins, and are converged to about 5%, except beside narrow peaks and in dips. Those at the Fermi level are averaged over about 0.1 eV, so beside a steep edge they take in its tail.", "The d shell of Y is wide enough to take in part of the neighbours' states, so its weight in the filled states and at the Fermi level can be too high."], "caution": "Some of these results are doubtful; see the notes after them.", "values": {"filled_shells": {"Y 4d": {"electrons_per_atom": 2.4, "centre_eV": -1.48, "lower_mark_eV": -5.0, "upper_mark_eV": -0.1}, "Ag 4d": {"electrons_per_atom": 9.9, "centre_eV": -5.16, "lower_mark_eV": -6.1, "upper_mark_eV": -4.2}}, "states_at_the_fermi_level_per_eV_per_atom": 0.44, "mean_states_per_eV_per_atom_in_ranges_from_the_fermi_level": {"−1.5 to 0 eV": 0.39, "−0.3 to 0 eV": 0.47, "0 to 0.3 eV": 0.47, "0 to 1.5 eV": 0.38}, "shares_at_the_fermi_level_percent": {"Y 4d": 30, "Ag 4d": 4, "the rest": 66}, "states_at_the_fermi_level_per_eV_per_atom_of_its_element": {"Y 4d": 1.71, "Ag 4d": 0.039}}, "structure": {"cell": {"a": 5.568, "b": 9.478, "c": 9.79}, "sites": [["Y", "2a", 0, 0, 0], ["Mg", "4g", 0, 0.3419, 0], ["Mg", "4i", 0, 0, 0.3468], ["Mg", "4j", 0.5, 0, 0.1932], ["Ag", "4h", 0, 0.2776, 0.5], ["Ag", "8k", 0.25, 0.25, 0.25]], "relaxed_in": "r²SCAN", "starting_structure": "a calculated one from the Alexandria database"}, "ground_state": {"method": "r²SCAN", "program": "our DFT code", "energy_above_hull_meV_per_atom": 60, "magnetic_order": "none"}, "notes_on_the_results": {"notes": ["Within 1.5 eV of the Fermi level the density of states, per eV and atom and averaged over about 0.1 eV, is highest (0.50) at +0.25 eV. Within 1.5 eV of the Fermi level it is lowest (0.27) at +1.10 eV.", "The rest of the states lies in shells that aren't named, such as most elements' outer s, or in no orbital, as between the atoms. At the Fermi level it is so large that the named shells are a poor description. Most metals' empty p shells aren't projected on, so their neighbours' counts and shares take in part of that weight."]}, "run_times": {"this_property": ["Our DFT code, r²SCAN single point with density of states (13 atoms, 8×8×8 k-mesh, 14×14×14 k-mesh for the density of states): 1.7 min on 16 vCPUs (Intel Xeon)."]}}